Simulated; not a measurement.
{"formula": "La3Co3Ag", "space_group": "P6_3/m", "property": "altermagnetism and spin splitting", "method": {"name": "r²SCAN", "program": "dft", "known_error": "Its classing of a given order agreed with a second analysis for all 137 antiferromagnets in our tests, so it is as sure as the calculated order and structure."}, "notes": ["The remaining notes are on the crystal's structure and ground state.", "r²SCAN puts the magnetic metals Cr, Fe and Co too low in energy beside many of their compounds, so one that has been made can seem unstable, most of all where that element is among its competing phases.", "r²SCAN can give a metal moments that are too large, or that the real one lacks, and can choose the wrong order."], "caution": "The crystal's structure or ground state is in some doubt; see the notes after the results.", "structure": {"cell": {"a": 9.421, "c": 4.312}, "sites": [["La", "6h", 0.3809, 0.067, 0.25], ["Co", "6h", 0.013, 0.8632, 0.25], ["Ag", "2c", "1/3", "2/3", 0.25]], "relaxed_in": "r²SCAN", "starting_structure": "a calculated one from the Alexandria database"}, "values": {"is_altermagnet": false, "largest_spin_moment_within_a_sphere_μB": 1.38}, "ground_state": {"method": "r²SCAN", "program": "dft", "energy_above_hull_meV_per_atom": 125, "magnetic_order": "antiferromagnetic"}, "notes_on_the_results": {"notes": ["In the calculated order, spins are parallel out to 7.01 Å, and opposed in 2/3 of the Co–Co pairs at 7.06 Å and in 2/3 at 7.37 Å. The real crystal's pattern can be another.", "It isn't an altermagnet, since a translation takes one spin's atoms to the other's, which makes the two spins' bands the same at every k-point. None of the orders that were searched is one.", "The remaining notes are on the crystal's structure and ground state.", "In its magnetic order, a distortion strains the crystal by up to 0.9% and shifts atoms by up to 0.03 Å, which is averaged out in the structure that is given."]}}